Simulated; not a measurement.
{"formula": "V2FeB2", "space_group": "P4/mbm", "property": "magnetic moments under pressure", "method": {"name": "r²SCAN, from cells of slightly less and more volume with the shape and atoms relaxed, at 0 K", "program": "dft", "known_error": "In our tests of r²SCAN on three strongly magnetic metals, the net moment's fall with pressure was within 12% of the measured one in two of them, but three times too small in YFe₂, and in 29 crystals whose d ln m/d ln V was 1 or more, another meta-GGA found no magnetic order in half, and typically differed by a factor of two in the rest."}, "notes": ["The remaining notes are on the crystal's structure and ground state.", "r²SCAN puts the magnetic metals Cr, Fe and Co too low in energy beside many of their compounds, so one that has been made can seem unstable, most of all where that element is among its competing phases.", "r²SCAN can give a metal moments that are too large, or that the real one lacks, and can choose the wrong order."], "structure": {"cell": {"a": 5.56, "c": 3.032}, "sites": [["V", "4g", 0.178, 0.678, 0], ["Fe", "2b", 0, 0, 0.5], ["B", "4h", 0.3879, 0.8879, 0.5]], "relaxed_in": "r²SCAN", "starting_structure": "a calculated one from the Alexandria database"}, "values": {"log_moment_slope_with_log_volume": 1.73, "hydrostatic_bulk_modulus_GPa": 261}, "ground_state": {"method": "r²SCAN", "program": "dft", "energy_above_hull_meV_per_atom": 51, "magnetic_order": "antiferromagnetic"}, "notes_on_the_results": {"notes": ["With 2% less and more volume (steps of 0.02 in ln V), and the shape and atoms relaxed, in the same magnetic order, the pressure changes by +5.43 and −4.99 GPa, which is a bulk modulus of 261 GPa. Each 1% of volume changes a by 0.34% and c by 0.33%.", "The integral of the spin density's size, which is 0.53 μB per atom, changes by −3.47% when squeezed and by +3.44% when stretched, so d ln m/d ln V is 1.73."]}, "run_times": {"this_property": ["r²SCAN relaxation in a fixed cell, 5 runs (10 atoms, 980 k-points, spin-polarised): from 20 s (2 steps) to 31 s (4 steps) on 16 vCPUs (Intel Xeon), summing to 2.1 min."]}}